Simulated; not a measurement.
{"formula": "V8Cr2Ir", "space_group": "C2/m", "property": "Mössbauer parameters", "of": {"nucleus": "193Ir"}, "method": {"name": "r²SCAN", "program": "dft", "known_error": "These runs use's own PAW data, which differ from the ground state's."}, "notes": ["Spin–orbit coupling is left out, which can move the gradients at and beside Ir. In our tests it moved some heavy elements' by next to nothing, and Bi's in Bi₂Se₃ by over half.", "The remaining notes are on the crystal's structure and ground state.", "r²SCAN puts the magnetic metals Cr, Fe and Co too low in energy beside many of their compounds, so one that has been made can seem unstable, most of all where that element is among its competing phases."], "values": {"sites": {"Ir": {"isomer_shift_mm_per_s": 2.3, "quadrupole_splitting_mm_per_s": 0.83, "Vzz_1e21_V_per_m2": 5.22, "asymmetry": 0.43, "Vzz_axis": "at 48° to its shortest bond (to V)"}}}, "structure": {"cell": {"a": 12.269, "b": 4.144, "c": 6.463, "beta": 120.59}, "sites": [["V", "4i", 0.096, 0, 0.4604], ["V", "4i", 0.1832, 0, 0.9154], ["V", "4i", 0.3588, 0, 0.8057], ["V", "4i", 0.4511, 0, 0.2754], ["Cr", "4i", 0.2749, 0, 0.3647], ["Ir", "2a", 0, 0, 0]], "relaxed_in": "r²SCAN", "starting_structure": "a guess, made by putting other elements into another crystal's structure, and relaxing or resizing it with learned potentials"}, "ground_state": {"method": "r²SCAN", "program": "dft", "energy_above_hull_meV_per_atom": 20, "magnetic_order": "none"}, "notes_on_the_results": {"notes": ["The parameters are for atoms at rest. Velocities are for the γ ray of 73 keV. The splitting has the sign of eQVzz, for the ground level's tabulated quadrupole moment Q of +751 mb (Stone, IAEA, INDC(NDS)-0833, 2021).", "At Ir, a coarser mesh of k-points changes the quadrupole splitting by 0.05 mm/s.", "By Löwdin's projections in the DFT code, Ir's d orbitals hold 7.88 electrons, and dxy + dx²−y² − (dxz + dyz)/2 − dz² is +0.04, with z along the axis of Vzz. These counts move charge from anions to cations, so they compare only between sites with like neighbours, and to about 0.03 electron. A positive imbalance makes Vzz more positive, but uneven p orbitals, which aren't counted, often outweigh it.", "The isomer shift is against Ir metal, from the density at the nucleus by a straight line that is fitted to the measured shifts of 7 sites. So few sites make the known error itself unsure, and five of them are complex ions, which we calculated in salts of our own choice."]}, "run_times": {"this_property": ["r²SCAN single point with electric field gradients (11 atoms, 1,296 k-points): 96 s on 4 vCPUs (Intel Xeon).", "r²SCAN single point with electric field gradients on a coarser k-mesh as a check (11 atoms, 640 k-points): 72 s on 4 vCPUs (Intel Xeon).", "r²SCAN single point (11 atoms, 640 k-points): 23 s on 16 vCPUs (AMD EPYC).", "Together these used 17 vCPU-minutes."]}}